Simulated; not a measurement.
{"formula": "Hf6GaSn", "space_group": "Pm-3", "property": "relaxed structure and formation energy", "method": {"name": "r²SCAN", "program": "dft", "known_error": "On alloys and other crystals with few anions or none in our tests, it missed measured formation enthalpies by 0.05 eV per atom and volumes by 1.5% on average. Its competing phases and elements may have used any of our builds. Put on one zero, their energies agreed within 0.13 meV per atom in nine of ten, but about one magnetic run in fifty ended in another state."}, "notes": ["A learned potential took the relaxation's first steps, and DFT finished it. No distortion of lower symmetry was looked for, except any that an order of spins or orbitals brings, so the crystal may be unstable against one.", "The values with spin–orbit coupling rest on a further run, with no atom moved and the spins started along c. All the others leave it out.", "The hull is built from a list of measured and predicted phases of these elements, in the same method. Most of those were relaxed by a learned potential and then loosely by DFT, which in a few left the potential's cell as it was.", "In our tests the cohesive energies of 22 transition metals missed by 0.4 eV per atom on average, and a compound carries its elements' errors in proportion.", "The states at the Fermi level are averaged over about 0.1 eV.", "The formation energy is relative to hcp Hf, α-Ga and grey Sn.", "Our list of phases has no other structure of this formula, so none was compared.", "r²SCAN puts grey tin, the reference for Sn, about 0.1 eV per atom too far below white tin, the metal (against the real difference in Mehl et al., arXiv:2010.07168). So a metal's formation energy can be about 0.1 eV too high for each Sn atom, as our fit to measured intermetallics also finds, with a wide scatter. That changes its energy above the hull only where elemental Sn is a competing phase."], "caution": "Some of these results are doubtful; see the notes after them.", "values": {"formation_energy_eV_per_atom": -0.216, "energy_above_hull_meV_per_atom": 113, "cohesive_energy_eV_per_atom": 5.75, "band_gap_eV": 0.0, "states_at_fermi_level_per_eV_per_atom": 0.86, "unenhanced_sommerfeld_coefficient_mJ_per_K2_per_mol_of_atoms": 2.03, "density_g_per_cm3": 12.53, "volume_Å3_per_atom": 20.86, "magnetic_order": "ferromagnetic", "kind_of_order_is_decided_in_this_method": false, "net_moment_μB_per_formula_unit": 0.73, "formation_energy_with_spin_orbit_eV_per_atom": -0.215, "band_gap_with_spin_orbit_eV": 0.0, "dimensions_of_bonding": 3, "is_polar": false, "nearest_neighbours_Å": {"Hf–Hf": 2.72, "Hf–Ga": 3.07, "Hf–Sn": 3.08}, "neighbours": {"Hf": "10 Hf (1 at 2.72, 1 at 2.78 and 8 at 3.37 Å), 2 Ga at 3.07 Å and 2 Sn at 3.08 Å", "Ga": "12 Hf at 3.07 Å [icosahedron]", "Sn": "12 Hf at 3.08 Å [icosahedron]"}, "lowest_mixture_of_other_formulas": [{"formula": "Hf5GaSn2", "space_group": "I4/mcm", "share_of_atoms": 0.5, "formation_energy_eV_per_atom": -0.483, "structure_is_from": "our own calculations"}, {"formula": "Hf", "share_of_atoms": 0.312}, {"formula": "Hf2Ga", "space_group": "I4/mcm", "share_of_atoms": 0.188, "formation_energy_eV_per_atom": -0.466, "structure_is_from": "the Materials Project"}], "energy_above_that_mixture_meV_per_atom": 113}, "structure": {"cell": {"a": 5.505}, "sites": [["Hf", "6f", 0.2474, 0, 0.5], ["Ga", "1a", 0, 0, 0], ["Sn", "1b", 0.5, 0.5, 0.5]], "relaxed_in": "r²SCAN", "before_relaxation": {"source": "a guess, made by putting other elements into a known structure and scaling its cell", "space_group": "Pm-3", "cell": {"a": 5.506}, "sites": [["Hf", "6f", 0.2498, 0, 0.5], ["Ga", "1a", 0, 0, 0], ["Sn", "1b", 0.5, 0.5, 0.5]]}}, "notes_on_the_results": {"notes": ["Its moments are too faint for the states to be ranked, so the kind of order isn't decided.", "DFT often gives a metal weak moments that the real one lacks, so this one's may not be real.", "Its states at the Fermi level have no value with spin–orbit coupling, since the ground state and the further runs with it and without it don't all have the same net moment, which may or may not be the coupling's doing."]}, "run_times": {"relaxation_and_ground_state": ["The learned potential PET-MAD, first guess at the structure, which DFT may not use (8 atoms): 9 s on 4 vCPUs (Intel Xeon).", "r²SCAN single point, 8 runs (8 atoms): from 7 s (250 k-points, light settings) to 36 s (250 k-points, spin-polarised, light settings) on 4 vCPUs (AMD EPYC), summing to 2.5 min.", "r²SCAN single point, 3 runs (16 atoms, spin-polarised, light settings): from 14 s (5×5×5 k-mesh) to 28 s (128 k-points) on 16 vCPUs (AMD EPYC), summing to 56 s.", "r²SCAN relaxation (8 atoms, 250 k-points, spin-polarised, 4 steps): 9 s on 16 vCPUs (AMD EPYC).", "r²SCAN single point with band energies (8 atoms, 9×9×9 k-mesh, bands at 98 k-points, spin-polarised): 18 s on 16 vCPUs (Intel Xeon).", "r²SCAN single point with density of states (8 atoms, 108 k-points, 864-point k-mesh for the density of states, spin-polarised): 26 s on 4 vCPUs (AMD EPYC).", "r²SCAN+SOC single point with density of states (8 atoms, 108 k-points, 864-point k-mesh for the density of states): 62 s on 16 vCPUs (AMD EPYC).", "Together these used 51 vCPU-minutes."]}}